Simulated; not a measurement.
{"what": "Modifying a surface, as before an etch: added H, on Si(110), with one H on each top Si atom", "coverage": "6 H atoms in the cell, which is 4.8 per nm², or 1 for each (1×1) cell of the unreconstructed face", "series": "The coverage changes, through 2, 4, 6, 8 and 12 in the cell.", "method": "Plane-wave PAW DFT in our DFT code, with a smooth cutoff centred on 570 eV, a Γ-centred 3×3 mesh, a dipole correction, and Gaussian smearing of 0.02 eV, extrapolated to zero. Slabs and gases were relaxed in r²SCAN+rVV10. RPBE, rev-vdW-DF2 and HSE06 are single points on the r²SCAN+rVV10 structures and lattice, and of those only rev-vdW-DF2 has dispersion. The cell keeps the untreated lattice, so a modified layer can be strained. Energies have no zero-point, thermal or spin–orbit terms, and none is a barrier. Each slab's energy had a search for lower electronic states, spin-polarised ones included (a lighter one in HSE06). Each gas is the lowest of a few shapes, in each functional's own lowest spin, which needn't be the measured ground state.", "starting_surface": "H₂₄Si₆₀, over 125.4 Å². The slab was cut from the bulk crystal, with 5 atomic layers and an H-capped back. The lowest layer and its H are held.", "search": "Basin hopping with short anneals, on the learned potentials PET-MAD-XS and PET-MAD-S (1.6), which have no spin, tried 7,913 structures, with the added atoms on the surface, in its bonds and beneath it. From the lowest, 400 more were tried on another learned potential. In at least one round the lowest there didn't count, as part of its layer had come off or stood too high. The lowest structures on like materials and at a neighbouring coverage (after a further search) were also tried here, first on a learned potential. The structure shown was missed by this coverage's own search, and made from the lowest on a material with other elements of the same groups. The surface's own atoms could move, but none was added or lost. A structure didn't count if a molecule had come off (but for a hydride that hydrogen bonds hold), if two like added atoms had bonded, if one lay among the held atoms, or if it stood over 6 Å above the starting top. DFT calculated 21 of them and relaxed 10, with PET-MAD-S choosing the optimiser's steps. The lowest in this cell needn't be the real surface's form, nor one that it can reach.", "known_errors": "This kind's check against measurements passed for structures, and missed for energies and levels. In r²SCAN+rVV10, 25 bond lengths of adatoms on metals, Si and Ge were off by a mean 1.3% (0.03 Å), and the commonest site was right in all 30 layers, though for I on Ni(100) the lowest structure was a rebuilt one, and not the measured overlayer. It overbound H, O, Cl and I on metals by a mean 12% of the bond to the free atom (0.41 eV in 14 cases, against a mark of 8%), and by 28% in the four with a halogen. On those 14, rev-vdW-DF2 erred by 12% and RPBE by 5%. They take the lowest calculated coverage, which can be below the measured one. In r²SCAN+rVV10, eight changes of a work function, ionisation energy or electron affinity were off by a mean 38% (0.51 eV, against a mark of 25%), and 11 of 12 measured signs were right. The largest error was 87% (2.6 eV), for O on diamond, where the search found a rebuilt layer that the real surface needn't have. No binding energy was checked on a semiconductor. Against nine measured enthalpies of reactions among main-group gases, the bare electronic energies were off by a mean 2% (0.16 eV) in r²SCAN+rVV10, 8% in RPBE, 5% in rev-vdW-DF2 and 2% in HSE06. Against four of tungsten's fluorides, which also lack spin–orbit coupling, r²SCAN+rVV10 overbound by a mean 7% (0.9 eV). Removal energies haven't been checked against measurements, and aren't etch rates. They can jump by several eV between coverages, with how well the hole heals. Of about 1,600 whose remaining atoms another calculation also reached, a fifth were over 10% lower with the rest in its lowest known form. RPBE's removal energies can be far below the others'. In one test each on Si, TiN and HfO₂, relaxing the slabs in RPBE at its own volume raised them by 1, 5 and 19% (up to 0.65 eV), which closed under a fifth of that difference. A second search, twice as hard and from another seed, ended over 0.05 eV a cell above or below the first in 3 of 78 plain overlayers, and in 33 of 76 rebuilt layers. Those 33 differed by a median 3% of the mean reaction energy (0.04 eV), and four by over 10%. On the same structures and one k-point, VASP differed from our DFT code by a mean 0.7% in both 173 reaction energies (0.01 eV) and 100 removal energies (0.03 eV). Lower structures can still have been missed. A rebuilt layer's shift of levels depends on the structure that its search ended in, which all the methods share. In 76 such layers a second search moved it by a mean 22% (0.24 eV) in r²SCAN+rVV10, and by up to 2 eV, with a change of sign. It moved 78 plain overlayers' shifts by a mean 4%, and seven of those by 0.05 to 0.5 eV.", "lowest_structure_in_r²SCAN+rVV10": "Back bonds broken in the cell: 5. Added atoms that lie beneath a neighbour: 0. Atoms other than H, N, O, S and halogens that lie over 1.2 Å from the starting places that they best match: 2 Si (up to 4.8 Å; 2 lifted by over 1.5 Å, and at most 2.1). New bonds among the surface's own atoms: 2 Si–Si.", "reaction_energies_eV (negative is downhill)": [{"reaction": "1/2 H₂(g) → H(surface)", "mean_from_the_starting_surface": {"r²SCAN+rVV10": 0.05, "RPBE": 0.11, "rev-vdW-DF2": 0.06, "HSE06": 0.05}, "methods_on_its_sign": "they agree", "mean_from_4_to_6_in_the_cell": {"r²SCAN+rVV10": -0.02, "RPBE": 0.0, "rev-vdW-DF2": -0.01, "HSE06": -0.03}}, {"reaction": "H(g) → H(surface)", "mean_from_the_starting_surface": {"r²SCAN+rVV10": -2.28, "RPBE": -2.18, "rev-vdW-DF2": -2.37, "HSE06": -2.21}, "methods_on_its_sign": "they agree"}], "taking_off_an_atom": {"about": "The energy to take one atom of the surface into the gas, alone or with ligands from within 5 Å. PET-MAD-S ranked up to 12 unlike atoms that have enough within that reach, mostly with only their own and the nearest others, and DFT relaxed what the easiest of those left behind. That had no further search, so each value is an upper bound on its reaction's energy in this cell. A lone atom was taken from a modified site. Bonds and moves are net changes, since a like atom can drop into the hole. Only these products were tried.", "from_this_surface": [{"leaves_as": "SiH₃(g)", "its_unpaired_electrons_in_r²SCAN+rVV10": 1, "energy_eV": {"r²SCAN+rVV10": 2.93, "RPBE": 2.44, "rev-vdW-DF2": 2.96, "HSE06": 2.82}, "methods_on_the_sign": "they agree", "bonds_cut": {"Si–Si": 1}, "its_ligands": "It had 3 of its 3 ligands already.", "atoms_tried": 12, "largest_move_of_the_rest_Å": 0.49}, {"leaves_as": "SiH₂(g)", "its_unpaired_electrons_in_r²SCAN+rVV10": 0, "energy_eV": {"r²SCAN+rVV10": 2.94, "RPBE": 2.29, "rev-vdW-DF2": 2.68, "HSE06": 2.64}, "methods_on_the_sign": "they agree", "bonds_cut": {"Si–Si": 1, "Si–H": 1}, "net_bonds_gained_by_the_rest": {"Si–H": 1}, "its_ligands": "It had 2 of its 2 ligands already.", "atoms_tried": 12, "largest_move_of_the_rest_Å": 1.87}, {"leaves_as": "SiH₄(g)", "its_unpaired_electrons_in_r²SCAN+rVV10": 0, "energy_eV": {"r²SCAN+rVV10": 2.41, "RPBE": 1.87, "rev-vdW-DF2": 2.39, "HSE06": 2.3}, "methods_on_the_sign": "they agree", "bonds_cut": {"Si–Si": 1, "Si–H": 1}, "its_ligands": "It had 3 of its 4 ligands, and took 1 from other atoms.", "atoms_tried": 12, "largest_move_of_the_rest_Å": 0.36, "with_the_rest_in_its_lowest_known_form": {"about": "Another calculation reached a lower structure of the remaining atoms, by taking SiCl₂ off the surface with added HCl (2 in the cell). Getting there from this one may take several hops, which weren't calculated.", "energy_eV": {"r²SCAN+rVV10": 0.21, "RPBE": -0.1, "rev-vdW-DF2": 0.22, "HSE06": 0.01}}}], "from_the_starting_surface": [{"leaves_as": "SiH(g)", "its_unpaired_electrons_in_r²SCAN+rVV10": 1, "energy_eV": {"r²SCAN+rVV10": 6.34, "RPBE": 5.36, "rev-vdW-DF2": 5.85, "HSE06": 6.21}, "methods_on_the_sign": "they agree", "bonds_cut": {"Si–Si": 3}, "net_bonds_gained_by_the_rest": {"Si–Si": 2}, "its_ligands": "It had 1 of its 1 ligand already.", "atoms_tried": 2, "largest_move_of_the_rest_Å": 1.29, "doubts": ["Some of these results are doubtful; see the notes after them."], "notes_on_the_results": {"doubts": ["It has little or no gap in r²SCAN+rVV10, and the mesh was chosen for a slab with one."]}}]}, "the_modified_layer": {"about": "All in r²SCAN+rVV10, as means over each group. For the surface's own atoms, two numbers are the values before and after the modification. Bonds are judged by distance. A back bond joins two of the starting surface's atoms, other than H and terminal groups, and counts as broken once it's 25% longer or another atom has gone into it. ICOHP (more negative for a stronger covalent bond, and not a bond energy) and the bond order ICOBI come from our DFT code's own, still provisional projection, and compare only between bonds of the same elements. Bader's charges are left out where their basins are in doubt. Löwdin's depend on the projection, and show only trends.", "added_atoms": [{"atoms": "6 H, bonded to 1 Si", "height_over_those_Å": 0.88, "Bader_charge_e": -0.67, "Löwdin_charge_e": -0.06, "H–Si": {"length_Å": 1.488, "ICOHP_eV": -6.08, "ICOBI": 0.95}}], "lowest_and_highest_added_atom_over_the_starting_top_Å": [-1.93, 1.91], "mean_distance_to_the_nearest_like_added_atom_Å": {"H": 2.28}, "the_surface's_atoms": [{"atoms": "4 Si, bonded to 1 H of the added atoms", "rise_Å": 0.05, "Bader_charge_e": [0.33, 1.02], "change_of_Löwdin_charge_e": 0.12, "back_bonds_an_atom": {"before": 3.5, "kept": 2.5, "broken": 1.0}, "kept_back_bonds": {"to": "Si", "length_Å": [2.35, 2.347], "ICOHP_eV": [-5.54, -5.57], "ICOBI": [0.935, 0.948]}}, {"atoms": "2 lifted Si, bonded to 1 H of the added atoms", "rise_Å": 2.09, "Bader_charge_e": [0.67, 2.07], "change_of_Löwdin_charge_e": 0.25, "back_bonds_an_atom": {"before": 3.0, "kept": 0.0, "broken": 3.0, "new": {"Si": 1.0}}}], "broken_back_bonds_in_the_cell": 5}, "levels_eV": {"about": "The edges are the highest filled and lowest empty levels on the mesh, from the vacuum over the top face. The whole slab's are often states of its untreated back, so the upper half's take only levels with a third or more of their weight above about the starting slab's middle, and can jump by 1 eV or more as a level crosses that share. They are a thin slab's, which may be surface states, and aren't the bulk's ionisation energy or electron affinity.", "edges": {"r²SCAN+rVV10": {"before": {"whole_slab": [-4.82, -3.59], "upper_half": [-4.82, -3.59]}, "after": {"whole_slab": [-4.9, -3.6], "upper_half": [-4.9, -3.6]}}, "HSE06": {"before": {"whole_slab": [-5.05, -3.4], "upper_half": [-5.05, -3.4]}, "after": {"whole_slab": [-5.15, -3.43], "upper_half": [-5.15, -3.43]}}}, "rise_of_the_vacuum_level_over_the_held_atoms'_potential": {"r²SCAN+rVV10": 0.05, "RPBE": 0.05, "rev-vdW-DF2": 0.04, "HSE06": 0.06}}, "other_structures": {"others_that_r²SCAN+rVV10_relaxed_to_within_0.01_to_0.2_eV_a_cell": 1, "some_with_other_sites_or_bonds (which needn't be the next lowest)": [{"r²SCAN+rVV10_energy_above_this_one_eV_a_cell": 0.11, "added_atoms": "6 H bonded to 1 Si. Broken bonds of the surface's own: 4. New ones: 1."}]}, "structure": {"about": "Relaxed in r²SCAN+rVV10, in Cartesian Å, and without its 48 deepest atoms.", "cell": [[11.531, 0.0, 0.0], [0.0, 10.872, 0.0], [0.0, 0.0, 30.0]], "added": ["H 9.13 9.35 14.00", "H 6.57 9.10 13.91", "H 8.45 4.47 11.43", "H 4.98 5.01 11.42", "H 7.62 5.98 10.17", "H 5.83 3.51 10.16"], "others": ["H 4.33 8.34 13.49", "H 11.13 8.19 13.37", "H 8.97 7.16 13.00", "Si 9.72 8.44 12.99", "Si 5.71 8.37 12.95", "H 6.22 6.98 12.82", "H 0.04 6.24 12.10", "H 1.91 8.68 12.09", "H 0.04 0.85 12.09", "H 1.91 3.19 12.08", "H 3.83 0.88 12.08", "H 7.68 0.88 12.07", "H 10.12 2.86 12.05", "H 3.30 6.60 12.03", "Si 9.74 3.87 11.01", "Si 3.69 5.61 10.99", "Si 9.62 9.53 10.91", "Si 5.76 9.53 10.90", "Si 11.52 5.39 10.88", "Si 1.93 4.07 10.87", "Si 1.92 9.53 10.87", "Si 7.69 10.87 10.86", "Si 3.84 0.01 10.86", "Si 0.01 0.01 10.86", "Si 9.61 8.15 9.00", "Si 11.52 6.78 8.98", "Si 5.74 8.18 8.98", "Si 3.84 6.80 8.97", "Si 9.61 2.71 8.97", "Si 1.91 8.15 8.97", "Si 1.94 2.72 8.95", "Si 3.85 1.36 8.95", "Si 7.66 6.83 8.95", "Si 0.01 1.37 8.95", "Si 7.71 1.34 8.94", "Si 5.79 2.68 8.92"]}, "run_times": ["r²SCAN+rVV10 relaxation of the starting surface in our DFT code, with other functionals' single points (84 atoms): 344 s on 16 vCPUs (AMD EPYC).", "r²SCAN+rVV10 relaxations of a gas in our DFT code, with other functionals' single points, 6 runs (1 to 5 atoms): 29 to 682 s each on 8 vCPUs (AMD EPYC).", "relaxations with the treatment undone, on the learned potential PET-MAD-S (1.6): 33 s on 16 vCPUs (AMD EPYC 9755).", "r²SCAN+rVV10 relaxations of the surfaces that products leave behind, in our DFT code, with other functionals' single points, 2 runs (82 to 85 atoms): 886 to 7,375 s each on 16 vCPUs (AMD EPYC, AMD EPYC 9755).", "HSE06 single points in our DFT code, from r²SCAN+rVV10's states (84 atoms): 1,144 s on 32 vCPUs (Intel Xeon).", "a look for atoms to remove, on the learned potential PET-MAD-S (1.6), 2 runs: 26 to 38 s each on 16 vCPUs (AMD EPYC, Intel Xeon).", "basin hopping on the learned potentials PET-MAD-XS and PET-MAD-S (1.6), 3 runs (90 atoms): 984 to 1,317 s each on 16 vCPUs (AMD EPYC, Intel Xeon).", "random changes to structures, with no calculation, 2 runs: 5 to 7 s each on 4 vCPUs (AMD EPYC).", "relaxations with a learned potential, and not DFT, 5 runs (90 atoms): 1 to 21 s each on one shared H100.", "r²SCAN+rVV10 relaxations of a coverage's candidates in our DFT code, with other functionals' single points, 2 runs (90 atoms): 778 to 1,212 s each on 16 vCPUs (AMD EPYC, AMD EPYC 9755).", "HSE06 single points in our DFT code, from r²SCAN+rVV10's states (90 atoms): 87 s on one H100."]}